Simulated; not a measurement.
{"guest": "P", "face": "tetragonal WSi₂(112)", "about": "P in place of Si, from the face inwards. That bears on whether it gathers at the face of a growing film of WSi2, or is buried in it. The face was cut from the crystal with a = 3.23, c = 7.86 Å, with Si outermost. Its outer atoms shift off their symmetric places, in patterns that lie within 0.02 eV a cell of one another.", "method": "Plane-wave PAW DFT in VASP 6.6.1, with its usual datasets at 450 eV. rev-vdW-DF2 made the structures, from the proposals of the learned potential PET-MAD. RPBE, BEEF-vdW and r²SCAN+rVV10 are single points on those, with all lengths scaled to each one's own lattice. The face is an ideal one, in a small cell with no other defect, and energies are electronic unless they say otherwise. The slab is W20Si48, 10.4 Å thick with its lowest 20 atoms held, in a cell of 0.83 nm² by 24 Å. Its k-mesh is 3×2 shifted for structures and 4×4 shifted for energies, which are extrapolated from a Gaussian smearing of 0.2 eV, and have a dipole correction. The slab's runs have no spin, and each state was tested for a magnet from one start in rev-vdW-DF2. Against rev-vdW-DF2's, lengths are +0.5% in RPBE, +0.0% in BEEF-vdW, -0.6% in r²SCAN+rVV10. The guest is counted from PH3 less 3/2 H2, in the gas, and the atom that it replaces from solid Si, which needn't be in equilibrium with this compound.", "search": "One Si atom was replaced in each of 4 of its planes. At each site, PET-MAD relaxed 32 starts up to 1.5 Å off the site, and DFT the lowest one or two that stayed within 2.4 Å of it and left the other atoms on theirs. Any structure in which whole planes of the film had slid was set aside, even if lower, since these values are for the unfaulted film. The guest may be lower between the atoms, on top of the face, or where a neighbour has filled the site, none of which is sought here, and nor is any barrier.", "known_errors": ["Our check against measurements, mostly quoted ones, had only lone atoms in pure metals, with no halogen and only two on a lattice site. It added the interstitials' zero-point energies. For the deepest H's energy against the enthalpy of solution in the bulk, in 14 cases (H), rev-vdW-DF2 was off by a mean 0.11 eV (24% of their mean size), and by 21% in the changes between them, which met our mark. The first figure is 42% in RPBE, 52% in BEEF-vdW and 23% in r²SCAN+rVV10. For the face's state against the deepest, beside the enthalpy of segregation, in 15 cases (C, S, Si and H), rev-vdW-DF2 was off by a mean 0.29 eV (23% of their mean size), and by 56% in the changes between them, which missed our mark. The first figure is 25% in RPBE, 25% in BEEF-vdW and 30% in r²SCAN+rVV10. Those on a lattice site were off by 0.70 eV (50%) and 0.75 eV (79%), against measurements that we had marked beforehand as weak.", "In random samples, the differences between a case's states and tops moved by a mean 0.01 eV (1% of their mean size) and at most 0.10 eV, in 174 cases, with two more k-points each way in rev-vdW-DF2. Lone atoms' formation energies then moved by a mean 0.01 eV (1% of their mean size) and at most 0.14 eV, in 171 cases. The Bader charges' grid wasn't tested.", "Our DFT code, a second code with its own datasets, differed on the energies between states and tops by a mean 0.02 eV (1% of their mean size) and at most 0.14 eV, in 122 cases, and in r²SCAN+rVV10 by a mean 0.02 eV (1% of their mean size) and at most 0.15 eV, in 122 cases. It didn't repeat the formation energies.", "On lattice sites, a larger slab moved those differences in rev-vdW-DF2 by a mean 0.11 eV (13% of their mean size) and at most 0.53 eV, in 18 cases, and the formation energies by a mean 0.09 eV (5% of their mean size) and at most 0.59 eV, in 20 cases.", "Between the atoms, a larger slab moved those differences in rev-vdW-DF2 by a mean 0.08 eV (4% of their mean size) and at most 0.37 eV, in 9 cases, and the formation energies by a mean 0.05 eV (4% of their mean size) and at most 0.20 eV, in 9 cases.", "With three times the starts, on the same potential, 1 of 119 states and 1 of 15 tops were new or over 0.05 eV lower."], "sites": [{"site_under_the_outermost_atoms_Å": 0.0, "the_guest_lies": "in the site", "formation_energy_eV": {"rev-vdW-DF2": -0.67, "RPBE": -0.25, "BEEF-vdW": -0.57, "r²SCAN+rVV10": -0.59, "range": "0.42 eV, 81% of their mean size", "signs": "agree"}, "energy_over_that_at_4.4_Å_eV": {"rev-vdW-DF2": -0.38, "RPBE": -0.49, "BEEF-vdW": -0.49, "r²SCAN+rVV10": -0.53, "range": "0.15 eV, 32% of their mean size", "signs": "agree"}, "in_rev-vdW-DF2": {"move_off_the_site_Å": 0.43, "height_over_the_clean_face's_outermost_atoms_Å": 0.14, "nearest_neighbours_Å": {"Si": [2.36, 2.66, 2.84], "W": [2.61, 2.69]}, "bader_charge_e": -0.58, "largest_move_of_a_film_atom_Å": 0.27, "it_and_its_neighbours_Å": "P 0.00 0.00 0.14; Si -1.88 1.24 -0.54; W 0.39 -2.20 -1.21; Si 0.39 0.05 -2.49; W 0.40 2.30 -1.20; Si -1.89 -1.06 -1.69"}}, {"site_under_the_outermost_atoms_Å": 0.5, "the_guest_lies": "in the site", "formation_energy_eV": {"rev-vdW-DF2": -0.75, "RPBE": -0.27, "BEEF-vdW": -0.61, "r²SCAN+rVV10": -0.61, "range": "0.48 eV, 86% of their mean size", "signs": "agree"}, "energy_over_that_at_4.4_Å_eV": {"rev-vdW-DF2": -0.46, "RPBE": -0.51, "BEEF-vdW": -0.53, "r²SCAN+rVV10": -0.55, "range": "0.09 eV, 18% of their mean size", "signs": "agree"}, "in_rev-vdW-DF2": {"move_off_the_site_Å": 0.06, "height_over_the_clean_face's_outermost_atoms_Å": -0.57, "nearest_neighbours_Å": {"Si": [2.47, 2.55, 2.85, 2.88], "W": [2.54, 2.57, 2.57]}, "bader_charge_e": -0.74, "largest_move_of_a_film_atom_Å": 0.22, "it_and_its_neighbours_Å": "P 0.00 0.00 -0.57; Si 0.00 -2.26 -1.58; W 0.00 -0.03 -3.11; Si -0.01 2.31 -1.65; W -2.25 1.06 -1.21; W 2.26 1.06 -1.21; Si 2.48 -1.28 0.03; Si -2.51 -1.28 0.02"}}, {"site_under_the_outermost_atoms_Å": 2.5, "the_guest_lies": "in the site", "formation_energy_eV": {"rev-vdW-DF2": -0.32, "RPBE": 0.23, "BEEF-vdW": -0.1, "r²SCAN+rVV10": -0.06, "range": "0.55 eV, 310% of their mean size", "signs": "differ"}, "energy_over_that_at_4.4_Å_eV": {"rev-vdW-DF2": -0.03, "RPBE": -0.01, "BEEF-vdW": -0.02, "r²SCAN+rVV10": 0.0, "range": "0.03 eV, of values near zero", "signs": "too near zero to tell"}, "in_rev-vdW-DF2": {"move_off_the_site_Å": 0.03, "height_over_the_clean_face's_outermost_atoms_Å": -2.52, "nearest_neighbours_Å": {"W": [2.55, 2.57, 2.57, 2.58, 2.63], "Si": [2.6, 2.62, 2.63, 2.71, 2.72]}, "bader_charge_e": -0.69, "largest_move_of_a_film_atom_Å": 0.1, "it_and_its_neighbours_Å": "P 0.00 0.00 -2.52; W 0.00 2.20 -1.23; W 0.00 -0.01 -5.09; W -2.25 1.10 -3.13; W 2.25 1.10 -3.13; Si -0.05 -0.10 0.07; Si 0.00 2.29 -3.80; W 0.00 -2.29 -1.23; Si 0.00 -2.30 -3.79; Si 2.29 -1.12 -1.59; Si -2.29 -1.12 -1.59"}}, {"site_under_the_outermost_atoms_Å": 4.4, "the_guest_lies": "in the site", "formation_energy_eV": {"rev-vdW-DF2": -0.29, "RPBE": 0.24, "BEEF-vdW": -0.08, "r²SCAN+rVV10": -0.06, "range": "0.53 eV, 316% of their mean size", "signs": "differ"}, "in_rev-vdW-DF2": {"move_off_the_site_Å": 0.03, "height_over_the_clean_face's_outermost_atoms_Å": -4.43, "nearest_neighbours_Å": {"W": [2.52, 2.59, 2.6, 2.6, 2.61], "Si": [2.64, 2.67, 2.67, 2.7, 2.89]}, "bader_charge_e": -0.67, "largest_move_of_a_film_atom_Å": 0.12, "it_and_its_neighbours_Å": "P 0.00 0.00 -4.43; W 0.00 2.18 -3.17; W 0.00 -0.03 -7.01; W 2.26 1.09 -5.10; W -2.26 1.09 -5.10; W 0.00 -2.29 -3.16; Si 0.00 2.27 -5.78; Si -2.30 -1.18 -3.76; Si 2.31 -1.18 -3.76; Si 0.00 -2.34 -5.78; Si 0.00 0.01 -1.54"}}], "run_times": ["rev-vdW-DF2 single points on a crystal at several volumes in VASP, 2 runs (2 to 3 atoms): 327 to 395 s each on 16 vCPUs (AMD EPYC, Intel Xeon).", "RPBE single points on a crystal at several volumes in VASP, 2 runs (2 to 3 atoms): 23 to 76 s each on 16 vCPUs (AMD EPYC, Intel Xeon).", "BEEF-vdW single points on a crystal at several volumes in VASP, 2 runs (2 to 3 atoms): 395 to 552 s each on 16 vCPUs (AMD EPYC).", "r²SCAN+rVV10 single points on a crystal at several volumes in VASP, 2 runs (2 to 3 atoms): 250 to 367 s each on 16 vCPUs (AMD EPYC).", "a search with the learned potential PET-MAD, 5 runs (68 atoms): 36 to 108 s each on 16 vCPUs (AMD EPYC, Intel Xeon).", "rev-vdW-DF2 relaxation of a slab in VASP, with the learned potential PET-MAD choosing the steps, 8 runs (68 atoms): 454 to 774 s each on 16 vCPUs (AMD EPYC, Intel Xeon).", "rev-vdW-DF2 single point on a slab in VASP, with Bader's charges by critic2, 5 runs (68 atoms): 456 to 577 s each on 16 vCPUs (AMD EPYC, Intel Xeon).", "RPBE, BEEF-vdW and r²SCAN+rVV10 single points on a slab in VASP, 5 runs (68 atoms): 2,131 to 3,557 s each on 16 vCPUs (AMD EPYC, Intel Xeon).", "rev-vdW-DF2 test for spin in VASP, 5 runs (68 atoms): 928 to 1,282 s each on 16 vCPUs (AMD EPYC, Intel Xeon).", "rev-vdW-DF2 relaxation of a molecule, and its single points in four functionals, in VASP, 2 runs (2 to 4 atoms): 132 to 197 s each on 16 vCPUs (AMD EPYC)."]}